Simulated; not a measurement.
{"formula": "YbRu2Ge2", "space_group": "I4/mmm", "property": "altermagnetism and spin splitting", "method": {"name": "r²SCAN", "program": "dft", "known_error": "Its classing of a given order agreed with a second analysis for all 137 antiferromagnets in our tests, so it is as sure as the calculated order and structure."}, "notes": ["In the calculated order, spins are opposed in half of the Yb–Yb pairs at 4.24 Å and in half at 5.77 Å. The real crystal's pattern can be another.", "The values leave out spin–orbit coupling.", "The remaining notes are on the crystal's structure and ground state.", "r²SCAN binds trivalent Yb too weakly, by about 0.6 eV for each Yb atom beyond its usual error, and divalent YbCl₂ by 0.4, in our tests against measurement. It also puts Yb's filled 4f levels too high, which narrows the gap of a compound of divalent Yb or closes it."], "caution": "The crystal's structure or ground state is in some doubt; see the notes after the results.", "structure": {"cell": {"a": 4.237, "c": 9.861}, "sites": [["Yb", "2a", 0, 0, 0], ["Ru", "4d", 0, 0.5, 0.25], ["Ge", "4e", 0, 0, 0.3685]], "relaxed_in": "r²SCAN", "starting_structure": "a calculated one from the Materials Project"}, "values": {"is_altermagnet": false, "largest_spin_moment_within_a_sphere_μB": 0.31}, "measured": ["Measured: ordered moment 2.9 μB (for Yb, 1.9 K, neutron powder diffraction).", "Measured: ordered moment 2.9 μB (for Yb, give or take 0.3, the maximum of a sine-wave modulation, at 1.9 K, by neutron diffraction, on a polycrystal)."], "ground_state": {"method": "r²SCAN", "program": "dft", "energy_above_hull_meV_per_atom": 0, "magnetic_order": "antiferromagnetic"}, "notes_on_the_results": {"notes": ["It isn't an altermagnet, since a translation takes one spin's atoms to the other's, which makes the two spins' bands the same at every k-point. None of the orders that were searched is one.", "The remaining notes are on the crystal's structure and ground state.", "DFT often gives a metal weak moments that the real one lacks, so this one's may not be real.", "Spin–orbit coupling takes the ground state's density of states at the Fermi level from 1.13 to 1.65 per eV per atom. So large a change may come from a sharp peak, and is then unreliable.", "Spin–orbit coupling takes the ground state's largest spin moment from 0.30 to 0.20 μB."]}}